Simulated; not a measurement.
{"formula": "LuVO4", "space_group": "I4_1/amd", "property": "the gap in a hybrid that is tuned to an exact condition in this crystal", "method": {"name": "an optimally tuned hybrid, starting from the crystal as relaxed in r²SCAN", "program": "Our DFT code; Quantum ESPRESSO 7.5 and the patched development version 8.0dev_s227 for the tuning; Wannier90 4.0.3", "run_in": "an optimally tuned hybrid with spin–orbit coupling", "in_general": "It is a PBE-based variant of Wing et al.'s hybrid (arXiv:2012.03278). Exact exchange has a share 1/ε∞ at long range. At short range it is tuned until removing an electron from a valence Wannier function costs its level's depth. Elements beyond Ni bring spin–orbit coupling. On 16 simple solids' measured cells, ours missed measured gaps by 0.13 eV on average, 0.4 at worst, allowing for omitted zero-point motion. Quantum ESPRESSO gives the energies, Wannier90 the function, pydefect the images' term and our DFT code the bands. Our own scripts find the share and the function's level and spread, and take spin–orbit coupling and off-mesh edges from a simpler hybrid.", "caveats": ["With r²SCAN's permittivity in place of a hybrid's, this version's gaps lay 0.1 eV under the published method's on average in 16 solids, and 0.3 eV under at most."]}, "notes": ["The share at short range was tuned on a Wannier function of the topmost isolated valence bands (12 per formula unit), the one whose mean level was highest in a first trial. Its centre is at O, and its spread is 1.10 Å².", "None of the solids behind this hybrid's stated error has an element beyond Ba, so its error here may be larger."], "values": {"band_gap_by_the_optimally_tuned_hybrid_in_eV": 5.11, "excess_of_the_least_direct_gap_over_the_band_gap_by_the_optimally_tuned_hybrid_in_eV": 0, "tuned_share_of_exact_exchange_at_short_range_in_%": 23.1, "spread_of_the_Wannier_function_that_it's_tuned_on_in_Å²": 1.1}, "structure": {"origin_choice": 2, "cell": {"a": 7.016, "c": 6.215}, "sites": [["Lu", "4a", 0, 0.75, 0.125], ["V", "4b", 0, 0.25, 0.375], ["O", "16h", 0, 0.0631, 0.1996]], "relaxed_in": "r²SCAN", "starting_structure": "a measured one from the Crystallography Open Database"}, "notes_on_the_results": {"notes": ["The crystal as relaxed in r²SCAN was calculated, with no atom moved, in a hybrid based on PBE whose share of exact exchange changes smoothly with the distance between electrons, from one value to another, and is half-way at 1.3 Å. That distance, set by a range parameter of 0.2 per bohr, is held fixed. Quantum ESPRESSO and Wannier90 tuned the share, and our DFT code gave the bands. In the tuning alone, Lu's filled 4f shell was held in the core.", "At long range the share is 24.1%, the inverse of the electronic permittivity, which by perturbation theory in r²SCAN is 4.14, the mean of the principal values 3.90, 3.90 and 4.63.", "In exact theory, taking an electron out of the highest filled level costs just that level's depth. A solid's bands are too spread out to show whether a hybrid obeys this, so it is asked of the function. In a cell of 48 atoms, with 0.59 eV added for the hole's periodic images, taking the electron out cost within 0.01 eV of the depth at a share of 23%, and 0.29 eV less than the depth at a share of 30%. A straight line through those gives the tuned share, 23.1%. An error of a tenth in the images' term would move that by 1.4 points.", "Band gap in the tuned hybrid, with spin–orbit coupling: 5.11 eV, direct, at Γ. Without the coupling the band gap is the same."]}, "run_times": {"this_calculation": ["Our DFT code, r²SCAN DFPT permittivity and Born charges with their ground state (12 atoms, 4×4×4 k-mesh, 4×4×4 k-mesh for the density and further k-points of its own for the field's response): 43 s on 4 vCPUs (Intel Xeon).", "pydefect, image-charge correction: 2 s on 4 vCPUs (AMD EPYC).", "Our DFT code, PBE-based global hybrid single point (12 atoms, 32 k-points): 22 s on 16 vCPUs (AMD EPYC).", "Our DFT code, range-separated hybrid single point (12 atoms, 32 k-points): 20 s on 16 vCPUs (AMD EPYC).", "Our DFT code, r²SCAN+SOC single point with band energies (12 atoms, 45 k-points, with a search for the band edges over many further k-points): 12 s on 16 vCPUs (AMD EPYC).", "Our DFT code, PBE-based global hybrid+SOC single point (12 atoms, 32 k-points): 2.4 min on 16 vCPUs (AMD EPYC)."]}}